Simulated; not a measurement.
{"formula": "YAu5", "space_group": "P-62m", "property": "Bader charges", "method": {"name": "r²SCAN, with Bader's analysis of the density", "program": "our DFT code", "known_error": "In our tests on over 100 crystals, our DFT code's and VASP's mean charges of an element differed by 0.01 e in the median, and by about 0.3 e at most, in perchlorates, where our DFT code's match a calculation with all the electrons."}, "notes": ["Sites are numbered by element in the order of the structure's list, and are given only where an element's atoms differ by 0.05 e or more.", "A Bader charge is not an oxidation state: in a salt it's usually smaller, and in an alloy it also counts how the atoms share the space.", "Our own script averages the atoms' charges, and gives any maximum of the density on a bond between two like atoms of a non-metal or metalloid to those atoms.", "Electrons between the atoms, as in an electride, count as an atom's unless the density has a maximum there.", "The values leave out spin–orbit coupling."], "structure": {"cell": {"a": 5.146, "c": 4.99}, "sites": [["Y", "1a", 0, 0, 0], ["Au", "2c", "1/3", "2/3", 0], ["Au", "3g", 0.3361, 0, 0.5]], "relaxed_in": "r²SCAN", "starting_structure": "a calculated one from the Alexandria database"}, "values": {"mean_charges_e": {"Y": 1.84, "Au": -0.37}, "charges_of_unlike_sites_e": {"Au1": -0.5, "Au2": -0.28}, "mean_basin_volumes_Å3": {"Y": 13.5, "Au": 20.2}}, "ground_state": {"method": "r²SCAN", "program": "our DFT code", "energy_above_hull_meV_per_atom": 71, "magnetic_order": "none"}, "run_times": {"this_property": ["Our DFT code, r²SCAN single point with Bader charges (6 atoms, 10×10×10 k-mesh): 36 s on 4 vCPUs (Intel Xeon)."]}}